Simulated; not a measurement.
{"formula": "KNaNbOF5", "space_group": "P4/nmm", "property": "infrared spectrum", "method": {"name": "r²SCAN, from the harmonic vibrations at Γ and the Born charges", "program": "dft", "known_error": "In our tests of r²SCAN on 200 measured infrared and Raman lines of 41 crystals, half of the frequencies were within 1.6% and nine in ten within 7%, soft ones worst, but no intensity was compared with a measurement."}, "notes": ["By symmetry, the optical modes are 6A1g + 2B1g + 2B2g + 8Eg, seen in Raman spectra alone; 6A2u + 7Eu, seen in infrared spectra alone; and A1u + A2g + 2B1u + B2u, seen in neither.", "Only a few kinds of bond are examined in naming a mode's motion, so it may also stretch others.", "The lines are at their harmonic, transverse frequencies. Stability away from Γ wasn't calculated. Intensities are areas, averaged over directions and for a mole of the formula as it's written. A relative one has the largest as 100, and is null where symmetry forbids the line. Brackets give the direction of the field that is absorbed. Only the main shares of the kinetic energy are given.", "The remaining notes are on the crystal's structure and ground state.", "In a wide-gap oxide of Ti, V, Nb, Ta, Mo or W, the gap in r²SCAN is typically 0 to 15% below the measured edge of absorption, by our tests."], "caution": "Some of these results are doubtful; see the notes after them.", "structure": {"origin_choice": 2, "cell": {"a": 5.918, "c": 8.514}, "sites": [["K", "2a", 0.75, 0.25, 0], ["Na", "2c", 0.25, 0.25, 0.266], ["Nb", "2c", 0.25, 0.25, 0.736], ["O", "2c", 0.25, 0.25, 0.5336], ["F", "2c", 0.25, 0.25, 0.9905], ["F", "8j", 0.0191, 0.0191, 0.7751]], "relaxed_in": "r²SCAN", "starting_structure": "a calculated one from the Materials Project"}, "values": {"infrared_active_lines": 13, "strongest_line_cm-1": 546, "its_intensity_km_per_mol": 967, "total_intensity_km_per_mol": 2424, "highest_polar_longitudinal_frequency_cm-1": 1012, "lines": [{"frequency_cm-1": 23, "symmetry": "Eg", "relative_intensity": null, "raman_active": true, "kinetic_energy": "F 66%, O 20%"}, {"frequency_cm-1": 54, "symmetry": "A2g", "relative_intensity": null, "raman_active": false, "kinetic_energy": "F 100%"}, {"frequency_cm-1": 57, "symmetry": "A1u", "relative_intensity": null, "raman_active": false, "kinetic_energy": "F 100%"}, {"frequency_cm-1": 67, "symmetry": "Eg", "relative_intensity": null, "raman_active": true, "kinetic_energy": "F 48%, Nb 41%"}, {"frequency_cm-1": 93, "symmetry": "A1g", "relative_intensity": null, "raman_active": true, "kinetic_energy": "Nb 54%, F 29%", "motion": "shifts NbO groups"}, {"frequency_cm-1": 101, "symmetry": "Eu (⊥ c)", "relative_intensity": 3, "raman_active": false, "kinetic_energy": "F 59%, K 30%"}, {"frequency_cm-1": 106, "symmetry": "Eu (⊥ c)", "relative_intensity": 8, "raman_active": false, "kinetic_energy": "K 48%, O 26%, F 20%"}, {"frequency_cm-1": 119, "symmetry": "Eg", "relative_intensity": null, "raman_active": true, "kinetic_energy": "K 85%"}, {"frequency_cm-1": 123, "symmetry": "B1g", "relative_intensity": null, "raman_active": true, "kinetic_energy": "K 100%"}, {"frequency_cm-1": 145, "symmetry": "Eu (⊥ c)", "relative_intensity": 1, "raman_active": false, "kinetic_energy": "F 81%"}, {"frequency_cm-1": 151, "symmetry": "A2u (∥ c)", "relative_intensity": 2, "raman_active": false, "kinetic_energy": "K 84%"}, {"frequency_cm-1": 154, "symmetry": "Eg", "relative_intensity": null, "raman_active": true, "kinetic_energy": "F 71%, O 22%"}, {"frequency_cm-1": 189, "symmetry": "Eg", "relative_intensity": null, "raman_active": true, "kinetic_energy": "Na 63%, F 33%"}, {"frequency_cm-1": 190, "symmetry": "B1u", "relative_intensity": null, "raman_active": false, "kinetic_energy": "F 100%"}, {"frequency_cm-1": 194, "symmetry": "B2g", "relative_intensity": null, "raman_active": true, "kinetic_energy": "F 100%"}, {"frequency_cm-1": 199, "symmetry": "A1g", "relative_intensity": null, "raman_active": true, "kinetic_energy": "Na 74%, F 26%"}, {"frequency_cm-1": 201, "symmetry": "Eu (⊥ c)", "relative_intensity": 36, "raman_active": false, "kinetic_energy": "Na 65%, F 30%"}, {"frequency_cm-1": 212, "symmetry": "A2u (∥ c)", "relative_intensity": 16, "raman_active": false, "kinetic_energy": "Na 81%, F 19%"}, {"frequency_cm-1": 252, "symmetry": "Eu (⊥ c)", "relative_intensity": 5, "raman_active": false, "kinetic_energy": "Nb 33%, F 30%, Na 22%"}, {"frequency_cm-1": 259, "symmetry": "B1g", "relative_intensity": null, "raman_active": true, "kinetic_energy": "F 100%"}, {"frequency_cm-1": 269, "symmetry": "B2u", "relative_intensity": null, "raman_active": false, "kinetic_energy": "F 100%"}, {"frequency_cm-1": 269, "symmetry": "Eg", "relative_intensity": null, "raman_active": true, "kinetic_energy": "F 29%, Na 25%, Nb 23%"}, {"frequency_cm-1": 270, "symmetry": "Eu (⊥ c)", "relative_intensity": 0, "raman_active": false, "kinetic_energy": "F 68%, O 30%"}, {"frequency_cm-1": 282, "symmetry": "A2u (∥ c)", "relative_intensity": 4, "raman_active": false, "kinetic_energy": "F 53%, Nb 32%"}, {"frequency_cm-1": 290, "symmetry": "Eg", "relative_intensity": null, "raman_active": true, "kinetic_energy": "F 73%, O 25%"}, {"frequency_cm-1": 305, "symmetry": "A1g", "relative_intensity": null, "raman_active": true, "kinetic_energy": "F 56%, Nb 21%, Na 17%"}, {"frequency_cm-1": 361, "symmetry": "A1g", "relative_intensity": null, "raman_active": true, "kinetic_energy": "F 94%", "motion": "stretches Nb–F"}, {"frequency_cm-1": 389, "symmetry": "A2u (∥ c)", "relative_intensity": 19, "raman_active": false, "kinetic_energy": "F 92%", "motion": "stretches Nb–F"}, {"frequency_cm-1": 493, "symmetry": "B1u", "relative_intensity": null, "raman_active": false, "kinetic_energy": "F 100%", "motion": "stretches Nb–F"}, {"frequency_cm-1": 493, "symmetry": "B2g", "relative_intensity": null, "raman_active": true, "kinetic_energy": "F 100%", "motion": "stretches Nb–F"}, {"frequency_cm-1": 546, "symmetry": "Eu (⊥ c)", "relative_intensity": 100, "raman_active": false, "kinetic_energy": "F 75%, Nb 25%", "motion": "stretches Nb–F"}, {"frequency_cm-1": 551, "symmetry": "Eg", "relative_intensity": null, "raman_active": true, "kinetic_energy": "F 74%, Nb 26%", "motion": "stretches Nb–F"}, {"frequency_cm-1": 602, "symmetry": "A2u (∥ c)", "relative_intensity": 7, "raman_active": false, "kinetic_energy": "F 96%", "motion": "stretches Nb–F"}, {"frequency_cm-1": 603, "symmetry": "A1g", "relative_intensity": null, "raman_active": true, "kinetic_energy": "F 94%", "motion": "stretches Nb–F"}, {"frequency_cm-1": 972, "symmetry": "A2u (∥ c)", "relative_intensity": 48, "raman_active": false, "kinetic_energy": "O 87%", "motion": "stretches Nb–O"}, {"frequency_cm-1": 978, "symmetry": "A1g", "relative_intensity": null, "raman_active": true, "kinetic_energy": "O 85%", "motion": "stretches Nb–O"}]}, "ground_state": {"method": "r²SCAN", "program": "dft", "energy_above_hull_meV_per_atom": 9, "magnetic_order": "none"}, "notes_on_the_results": {"notes": ["The Born charges, as means over directions and each element's atoms, are 1.18 for K, 1.23 for Na, 4.28 for Nb, −1.29 for O and −1.08 for F. A line's dipole needn't follow from the mean Born charges, since their principal values run from −2.44 to −0.71 for O and from −1.86 to −0.61 for F.", "The lowest vibration at Γ, at 23 cm⁻¹, is too near zero to tell whether the crystal would distort."]}, "run_times": {"this_property": ["r²SCAN DFPT Γ-point phonons, permittivity and Born charges with their ground state (18 atoms, 36 k-points, further k-points of its own for the field's response): 17 s on 16 vCPUs (AMD EPYC)."]}}